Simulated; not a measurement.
{"formula": "CsCl", "space_group": "Pm-3m", "property": "relaxed structure and ground state", "method": {"name": "LAK", "program": "VASP 6.6.1", "in_general": "The crystal is relaxed with density functional theory in VASP, a plane-wave PAW code, using LAK, a meta-GGA functional, with spin. DFT starts from a learned potential's guess (PET-MAD or PET-OMat) where that lies near the starting structure, and from the starting structure too where the guess goes far. A few collinear magnetic orders are tried wherever a moment survives, and the relaxation keeps the starting symmetry unless such an order lowers it. All this is at 0 K, for perfectly ordered crystals, without zero-point energy, spin–orbit coupling, a Hubbard U or long-range dispersion forces. VASP gives the energies, forces and stresses, and our own optimiser moves the atoms and the cell, with the stress corrected for the finite cutoff."}, "values": {"volume_Å3_per_atom": 35.31, "density_g_per_cm3": 3.96, "formation_energy_eV_per_atom": -2.339, "band_gap_eV": 5.91, "least_direct_gap_eV": 5.91, "magnetic_order": "none"}, "structure": {"cell": {"a": 4.133}, "sites": [["Cs", "1a", 0, 0, 0], ["Cl", "1b", 0.5, 0.5, 0.5]], "relaxed_in": "LAK", "starting_structure": "a measured one from the Crystallography Open Database", "before_relaxation": {"space_group": "Pm-3m", "cell": {"a": 4.115}, "sites": [["Cs", "1a", 0, 0, 0], ["Cl", "1b", 0.5, 0.5, 0.5]]}}, "measured": ["Measured at an unlisted temperature: a = 4.123 Å (Wyckoff, Crystal Structures, volume 1, 1963; COD 9008789). The relaxed volume is 0.7% larger.", "The calculation began from the structure of COD 9009743 (the Crystallography Open Database).", "That cell is probably in kX units, and so 0.2% too short, which makes its volume 0.6% too small."], "notes_on_the_results": {"notes": ["Relaxed CsCl: space group Pm-3m, 2 atoms in the primitive cell, 35.31 Å³ per atom, 3.96 g/cm³", "Neighbours: Cs has 8 Cl at 3.58 Å [CsCl₈ cube]. Cl has 8 Cs at 3.58 Å.", "Formation energy: −2.339 eV per atom, from bcc Cs (space group Im-3m) and Cl₂ molecules.", "Magnetism: no moments survive from a start with parallel spins.", "Band gap (LAK): 5.91 eV, direct, at Γ."]}, "run_times": {"this_calculation": ["VASP, LAK single point (2 atoms, 5×5×5 k-mesh, spin-polarised, light settings): 23 s on 4 vCPUs (AMD EPYC).", "The learned potential PET-OMat, finite-difference Hessian to precondition DFT's relaxation, 2 runs (2 atoms): 8 to 9 s each on 4 vCPUs (AMD EPYC).", "VASP, LAK relaxation, 2 runs (2 atoms, 3 steps): 49 s (5×5×5 k-mesh) and 52 s (7×7×7 k-mesh) on 4 vCPUs (AMD EPYC).", "VASP, LAK single point with band energies (2 atoms, 128 k-points, bands at 50 k-points): 50 s on 4 vCPUs (AMD EPYC).", "Together these used 13 vCPU-minutes."]}}